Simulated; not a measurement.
{"step": "HCOOH* → COOH* + H*", "covered_by": "CO*, 10 in the cell, or 9.8 a nm²", "face": "Ru(0001)", "about": "Part of a network of reactions for the thermal atomic layer deposition of Ru on itself. The slab was cut from the crystal at rev-vdW-DF2's lattice (a = 2.711, c = 4.276 Å), and is 6.4 Å thick, with its lowest 50% of atoms held. In rev-vdW-DF2's tests of this slab with Cl, CO and an adatom, a finer k-mesh than the energies' moved an energy of adsorption by up to 0.01 eV (0.5%), a wider cell (where the site was the same) by 0.01 eV (0.6%), and more held layers by 0.07 eV (3.3%), where the percentages are of those energies' mean size.", "method": "Plane-wave PAW DFT in our DFT code. rev-vdW-DF2 made the structures and vibrations, from starts that learned potentials proposed, and r²SCAN+rVV10, optB88-vdW and RPBE are single points on those structures. optB88-vdW is close kin to rev-vdW-DF2, so their agreement shows little. RPBE has no dispersion, so it binds large fragments too weakly, to the slab and to each other. A star marks what is adsorbed. Energies are electronic, with no zero-point energy unless they say so. PET-MAD ran with D3 dispersion. The slab is Ru64, with its lowest 32 atoms held, in a cell of 1.02 nm² by 25 Å, with a dipole correction. Its k-mesh is 2×2 shifted for structures and 3×3 shifted for energies, which are extrapolated from a Gaussian smearing of 0.2 eV. Each energy had a search for lower electronic states. rev-vdW-DF2's also tested for a magnet, and the other methods have spin only where it found one. In a bond or a structure the slab's atoms are marked (s) and the layer's (l), and z is from the slab's highest atom under the layer alone. Atoms count as bonded within 1.22 times the sum of their covalent radii plus 0.1 Å, and hollows of different stacking aren't told apart. Wavenumbers are with the slab held still, so by the reduced mass the stretch of a bond to one of its atoms is too low, by up to about half where that atom is much the lighter. The layer is held still too, so the stretch of a heavy atom's bond to one of its light atoms can be several times too low. The layer's copies are spectators, and whatever the equation names is added to them. Every structure has that same count, which stay whole on the slab but are arranged anew, and its energy is taken against the layer alone, as its own search arranged it, which needn't be the lowest way. What is added can squeeze the spectators into the rest of a small cell, which can cost more than on a wide face at this coverage. Only a metal atom that is added, bare or in a complex, may bond to spectators, and not if one of its ligands is their like. Any other bond to one counts as another species, and so as another step. Whether such a layer would form, or last at a process's temperature, isn't tested here. Each reactant and product is at its lowest found, in a cell of its own with the whole layer.", "the_layer_alone_in_rev-vdW-DF2": {"copies_by_their_bonds": {"C to 3 Ru": 7, "C to 1 Ru": 3}}, "search": "The learned potential PET-MAD began 18 scans and 40 guesses with the bonds half made, tried tops in 64 further arrangements of the spectators, and refined the lowest. DFT tried 3 of its lowest paths, and a lower one may exist. Moves between sites, of the spectators too, are taken to be faster than the step.", "known_errors": ["Against 15 barriers of small molecules on Ru, Rh, Ir and NiAl, derived from measurements (three are those of functionals that match molecular beams, one of them RPBE), the mean absolute error was 0.41 eV (46% of the mean size) in rev-vdW-DF2, 0.50 (55%) in r²SCAN+rVV10, 0.35 (39%) in optB88-vdW and 0.16 (18%) in RPBE. On average rev-vdW-DF2 put the 7 from the gas 0.56 eV (77%) too low, the 5 splittings on the surface 0.29 eV (31%) too low and the 3 recombinations 0.28 eV (22%) too high. In rev-vdW-DF2, 29 differences between them of over 0.2 eV (0.87 on average) were 58% off, and 86% had the right sign. So rev-vdW-DF2 missed our pass mark (0.2 eV and 25%, with differences under 50% off and 85% right in sign). RPBE met it. Trends between faces are barely tested. No measured case had a halogen, a precursor or a large ligand, or was on Mo or a silicide.", "That check is of clean faces. Among spectators only two values were checked, water's binding among O on Ru and CO's barrier to burning among O on Rh (with 0.44 of a layer, against the measured 0.5), and the mean absolute error was 0.18 eV (20% of the mean size) in rev-vdW-DF2, 0.33 (37%) in r²SCAN+rVV10, 0.18 (21%) in optB88-vdW and 0.27 (30%) in RPBE. These are too few for a pass.", "A lower arrangement may exist. A fragment that is no step's reactant has seldom had such a start.", "Of 161 random states and tops on covered faces, a search twice as long from another seed found one lower by over 0.1 eV for 29 (18%), by 1.12 eV at most, and only a higher one for 25. It found one for 1 of the 2 that had none.", "In 14 random cases with no spin in the narrower cells, VASP's r²SCAN+rVV10 gave the saddles' heights over their two ends within 0.008 eV of this program's on average (1.0% of their mean size), and 0.04 eV at worst."], "outcome": "The top is a saddle that was converged on DFT's forces, with a negative curvature along its mode. DFT relaxations from its two sides gave the structures before and after it. Those could stop at 0.05 eV/Å, so either may be a shelf and no true minimum.", "top_above_the_reactants_eV": {"covered": {"rev-vdW-DF2": 1.04, "r²SCAN+rVV10": 1.01, "optB88-vdW": 1.17, "RPBE": 1.33, "range": "0.32 eV, 28% of their mean size (0.16 eV without RPBE)"}, "clean": {"rev-vdW-DF2": 0.22, "r²SCAN+rVV10": 0.06, "optB88-vdW": 0.34, "RPBE": 0.55}}, "top_above_the_free_molecule_eV": {"covered": {"rev-vdW-DF2": -0.16, "r²SCAN+rVV10": -0.4, "optB88-vdW": -0.1, "RPBE": 1.24, "range": "1.64 eV, 345% of their mean size (0.30 eV without RPBE)", "signs": "differ, but only by RPBE's"}, "clean": {"rev-vdW-DF2": -0.62, "r²SCAN+rVV10": -0.96, "optB88-vdW": -0.52, "RPBE": 0.36}}, "top_above_the_products_eV": {"covered": {"rev-vdW-DF2": 1.07, "r²SCAN+rVV10": 1.06, "optB88-vdW": 1.08, "RPBE": 1.02, "range": "0.06 eV, 6% of their mean size (0.02 eV without RPBE)"}, "clean": {"rev-vdW-DF2": 0.96, "r²SCAN+rVV10": 0.91, "optB88-vdW": 0.98, "RPBE": 1.09}}, "reaction_energy_eV": {"covered": {"rev-vdW-DF2": -0.02, "r²SCAN+rVV10": -0.05, "optB88-vdW": 0.09, "RPBE": 0.31, "range": "0.36 eV, 306% of their mean size (0.14 eV without RPBE)", "signs": "differ"}, "clean": {"rev-vdW-DF2": -0.73, "r²SCAN+rVV10": -0.86, "optB88-vdW": -0.64, "RPBE": -0.55}}, "rise_of_the_top_from_the_clean_face_eV": {"rev-vdW-DF2": 0.46, "r²SCAN+rVV10": 0.56, "optB88-vdW": 0.42, "RPBE": 0.88, "range": "0.46 eV, 79% of their mean size (0.14 eV without RPBE)", "signs": "agree"}, "rates": {"about": "By transition-state theory, at kT/h over the highest in free energy of the top and the two sides, with no tunnelling, diffusion or count of equivalent paths. Where two fragments meet, a constant is per site, and is to be multiplied by both coverages. The adsorbate's atoms vibrate harmonically on a rigid slab, with imaginary modes and those under 50 cm⁻¹ raised to that, which understates the entropy of what is loosely bound. They leave out the layer's own vibrations and the entropy of its arrangements.", "°C": [200, 300, 400], "forward": {"rev-vdW-DF2_zero_point_change_to_the_top_eV": -0.13, "rev-vdW-DF2_prefactor_over_the_top_at_300_°C_per_s": "1.0e+12", "log10_rate_constant_per_s": {"rev-vdW-DF2": [2.2, 4.0, 5.2], "r²SCAN+rVV10": [2.6, 4.2, 5.4], "optB88-vdW": [0.8, 2.8, 4.2], "RPBE": [-0.9, 1.4, 3.0], "range": [3.5, 2.8, 2.4], "range_without_RPBE": [1.8, 1.4, 1.2]}}, "backward": {"rev-vdW-DF2_zero_point_change_to_the_top_eV": 0.04, "rev-vdW-DF2_prefactor_over_the_top_at_300_°C_per_s": "6.6e+12", "log10_rate_constant_per_s": {"rev-vdW-DF2": [1.1, 3.1, 4.6], "r²SCAN+rVV10": [1.2, 3.2, 4.6], "optB88-vdW": [0.9, 3.0, 4.5], "RPBE": [1.6, 3.6, 4.9], "range": [0.7, 0.6, 0.4], "range_without_RPBE": [0.3, 0.2, 0.1]}}, "from_the_gas": {"about": "Of an ideal gas that is trapped at every collision, and then either leaves or takes this step, on 15 sites a nm². It assumes a free way to where the path begins, which may be a ready hole in the layer, so the real chance may be orders of magnitude lower.", "collisions_per_site_and_s_at_10_Pa": [12000.0, 11000.0, 10000.0], "log10_chance_per_collision_if_the_way_in_is_free": {"rev-vdW-DF2": [-2.7, -3.0, -3.1], "r²SCAN+rVV10": [-0.4, -0.9, -1.4], "optB88-vdW": [-3.3, -3.5, -3.6], "RPBE": [-17.6, -15.3, -13.6], "range": [17.2, 14.4, 12.2], "range_without_RPBE": [2.9, 2.6, 2.2]}}}, "in_rev-vdW-DF2": {"apart": {"HCOOH*": "O to 1 Ru", "H*": "H to 3 Ru", "COOH*": "O to 1 Ru; C to 2 Ru"}, "along_the_path": {"before": {"eV_against_the_top_on_the_structures_mesh": -0.73, "parting_C2–H3_Å": 1.1, "bonded": "O to 2 Ru"}, "top": {"eV_against_the_top_on_the_structures_mesh": 0.0, "parting_C2–H3_Å": 1.27, "bonded": "O to 1 Ru; C to 1 Ru; H to 1 Ru"}, "after": {"eV_against_the_top_on_the_structures_mesh": -0.48, "parting_C2–H3_Å": 2.31, "bonded": "O to 2 Ru; C to 1 Ru; H to 3 Ru"}}, "at_the_top": {"bonds_to_the_slab_Å": {"O1–Ru(s)": [2.22], "C2–Ru(s)": [2.16], "H3–Ru(s)": [1.78]}, "own_bonds_Å": {"O1–C2": 1.29, "C2–H3": 1.27, "C2–O4": 1.31, "O4–H5": 0.99}, "bader_charge_e": -0.16, "bader_charges_e": {"O1": -1.05, "C2": 1.28, "H3": 0.06, "O4": -1.05, "H5": 0.62}, "work_function_eV": {"the_layer_alone": 6.91, "with_it": 6.41}, "wavenumbers_cm-1": "147i 133 148 175 277 298 538 619 861 1051 1193 1260 1381 1662 3509", "to_the_nearest_spectators_Å": ["H5–O(l) 2.23", "H3–C(l) 2.48", "O4–O(l) 2.91"], "structure_Å": "O1 0.00 0.00 1.86; C2 -0.22 1.27 1.91; H3 0.65 2.06 1.45; O4 -0.72 1.83 2.99; H5 -1.11 1.15 3.59; Ru(s) 1.04 -0.25 -0.08; Ru(s) -0.25 2.09 -0.08; O(l) -3.00 0.48 2.60; C(l) 2.47 3.75 1.52; O(l) -2.93 3.69 2.70"}}, "doubts": ["The barrier to getting through the layer from the gas has no estimate here, and may be what limits this step."], "run_times": ["a search for a fragment's layers with the learned potential PET-MAD (104 atoms): 2,716 s on 16 vCPUs (AMD EPYC).", "anneals by molecular dynamics, and relaxations with a learned potential, and not DFT (84 atoms): 67 s on one shared H100.", "relaxations with a learned potential, and not DFT (84 atoms): 2 s on one shared H100.", "rev-vdW-DF2 relaxation of a slab in our DFT code, 4 runs (84 atoms): 60 to 220 s each on 16 vCPUs (AMD EPYC, Intel Xeon).", "rev-vdW-DF2 single point on a slab in our DFT code, with a search for lower electronic states, 4 runs (84 to 89 atoms): 28 to 479 s each on 16 vCPUs (AMD EPYC, Intel Xeon).", "a search for a fragment's poses with the learned potential PET-MAD (69 atoms): 489 s on 16 vCPUs (AMD EPYC).", "a search for a step's saddles with the learned potential PET-MAD, 2 runs (69 to 89 atoms): 1,238 to 1,290 s each on 16 vCPUs (AMD EPYC).", "a search for a fragment's poses among spectators with the learned potential PET-MAD (89 atoms): 754 s on 16 vCPUs (Intel Xeon).", "rev-vdW-DF2 search for a saddle and its ends in our DFT code, with the learned potential PET-MAD choosing the steps (89 atoms): 2,844 s on 16 vCPUs (Intel Xeon).", "r²SCAN+rVV10 single point on a slab in our DFT code, with a search for lower electronic states, 2 runs (84 to 89 atoms): 183 to 264 s each on 16 vCPUs (AMD EPYC, Intel Xeon).", "optB88-vdW single point on a slab in our DFT code, with a search for lower electronic states, 2 runs (84 to 89 atoms): 141 to 328 s each on 16 vCPUs (Intel Xeon).", "RPBE single point on a slab in our DFT code, with a search for lower electronic states, 2 runs (84 to 89 atoms): 48 to 206 s each on 16 vCPUs (AMD EPYC, Intel Xeon).", "rev-vdW-DF2 force constants of an adsorbate by finite differences in our DFT code (89 atoms): 431 s on 16 vCPUs (AMD EPYC)."]}